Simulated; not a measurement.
{"formula": "Ho5Tl3", "space_group": "I4/mcm", "property": "plasma frequency and Fermi velocity", "method": {"name": "r²SCAN", "program": "Our DFT code and BoltzTraP2 26.3.1", "known_error": "In our tests on 28 metals, its plasma frequencies missed the measured ones by 13% in the median and were mostly too high, most of all in the magnets Fe and FeSn, at 1.7 and 2.6 times the measured."}, "notes": ["BoltzTraP2 interpolated the bands from 301 irreducible k-points. The sums over the Fermi surface are at 300 K, without spin–orbit coupling. The plasma frequency is Drude's, unscreened. All electrons are taken to have one mean free path λ, which isn't calculated. Correlations that make electrons heavier are left out.", "The remaining notes are on the crystal's structure and ground state.", "Ho is calculated as trivalent, with its 4f electrons held in the core, so their moment and levels are left out. Its PAW file is pslibrary's, regenerated with an added f projector that was set by agreement with VASP.", "The ground state's values with spin–orbit coupling are our DFT code's without it, plus the changes that VASP finds in r²SCAN, since our DFT code can't add it with our PAW files that hold 4f electrons in the core."], "structure": {"cell": {"a": 7.97, "c": 14.207}, "sites": [["Ho", "4c", 0, 0, 0], ["Ho", "16l", 0.1609, 0.6609, 0.1509], ["Tl", "4a", 0, 0, 0.25], ["Tl", "8h", 0.3651, 0.8651, 0]], "relaxed_in": "r²SCAN", "starting_structure": "a calculated one from the Materials Project"}, "values": {"plasma_frequency_eV": 1.27, "rms_fermi_velocity_1e5_m_per_s": 2.04, "resistivity_times_mean_free_path_1e-16_ohm_m2": 70.5, "lowest_plasma_frequency_eV": 1.16, "highest_plasma_frequency_eV": 1.45, "resistivity_times_mean_free_path_along_best_axis_1e-16_ohm_m2": 54.9, "resistivity_times_mean_free_path_along_worst_axis_1e-16_ohm_m2": 82.2}, "ground_state": {"method": "r²SCAN", "program": "our DFT code", "energy_above_hull_meV_per_atom": 30, "magnetic_order_without_4f_moments": "none"}, "notes_on_the_results": {"notes": ["The plasma frequency is 1.16 eV in the ab plane and 1.45 along c, with a root mean square of 1.27. On their own k-mesh, these sums have 0.41 states per eV and atom at the Fermi level.", "The resistivity times λ is 82.2 × 10⁻¹⁶ Ω m² in the ab plane and 54.9 along c, with a harmonic mean of 70.5.", "The remaining notes are on the crystal's structure and ground state.", "Another structure of this formula, one from the Materials Project in space group P6_3/mcm, lies 18 meV per atom below the crystal.", "Its lanthanide's own metal may have a lower magnetic order or stacking than we have counted, which could raise the energy above the hull slightly.", "In r²SCAN the crystal came out without moments, but a metal with much Ho can have a lower state with weak 5d moments, as the element has. Its formation energy, and any height above the hull, would then be slightly too high."]}, "run_times": {"this_property": ["Our DFT code, r²SCAN single point with band energies, 7 runs (16 atoms, 5×5×5 k-mesh): from 13 s (bands at 27 k-points) to 48 s (bands at 320 k-points) on 16 vCPUs (AMD EPYC), summing to 3.5 min.", "BoltzTraP2, band interpolation and Boltzmann transport, 4 runs (16 atoms): from 3 s (11 bands, 27 irreducible k-points) to 5 s (12 bands, 301 irreducible k-points) on 4 vCPUs (AMD EPYC), summing to 15 s.", "Together these used 58 vCPU-minutes."]}}